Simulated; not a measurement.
{"material": "amorphous SiO₂/largely crystalline HfO₂ with an oxide layer of 50% B and 50% Zr", "family": "dipole layers between amorphous silica and largely crystalline hafnia", "design": {"dopant": "B", "codopant": "Zr", "share": 50}, "added_cations_1e14_per_cm2": {"B": 3.63, "Zr": 3.63}, "method": "Learned potentials made this structure. NEP89 quenched the two films, and PET-MAD relaxed them, and then, with every mass set to 25 u, melted the middle of the stack at 5000 K, held it at 3200 K for 4.5 ps, cooled it to 1400 K in 9 ps and then to 100 K, and relaxed it. r²SCAN at 500 eV (PAW, Γ point, dipole correction) then relaxed it for up to 12 steps, towards 0.12 eV/Å. Atoms tagged 0 stayed where the potentials put them, and those tagged 2 moved as one body. The undoped stacks' and crystalline oxides' values were calculated beforehand in the DFT code, with the same PAW files. A threshold shift is the vacuum step of a blank, which is the same stack with a layer of HfO₂, less this stack's.", "check_against_measurements": "This method missed its check: for six elements, differences between mean shifts were 0.32 V off, where 0.25 was allowed and predicting no change gives 0.44. That supports a large change's direction, and not its size. The other quantities are unchecked. No measured shift was compared for B. No measured shift was compared for Zr.", "limits": "There is no silicon channel, gate metal or fixed charge, and the layer was put at the interface by hand. The potentials have no explicit long-range electrostatics. PET-MAD's energies favour large dipoles more than r²SCAN's do, so it probably exaggerates differences between layers. The slab's free faces can set its gap. The melt's height is fixed by an assumed volume for each oxide, which the added thickness mostly repeats.", "note": "This is one small glass. Its step scatters from glass to glass by 0.6 to 1.2 V, depending on the layer, so only the mean of many is a prediction. A state's shares are as the DFT code divides it among the atoms, and another division would give other shares.", "zero_of_the_shifts": "The blank only adds HfO₂ to HfO₂, which should shift nothing, yet its vacuum step lies 0.26 ± 0.05 V from that of the stack with no layer, for an unknown cause. So the zero of these shifts is unsure by about that much, and those from the blank were mostly more negative than the measured ones. This layer's mean shift is negative from the blank and positive from the stack with no layer, so the calculation doesn't show which way it moves a threshold.", "threshold_shift_of_all_cells_V": {"mean": -0.126, "standard_error": 0.064, "cells": 127, "mean_from_the_stack_with_no_layer": 0.138}, "r2SCAN": {"vacuum_step_hafnia_less_silica_eV": -1.103, "slab_gap_eV": 4.366, "highest_filled_state_shares": {"O": 0.95, "Si": 0.0, "Hf": 0.04, "Zr": 0.0, "B": 0.0}, "lowest_empty_state_shares": {"O": 0.4, "Si": 0.0, "Hf": 0.56, "Zr": 0.03, "B": 0.0}, "threshold_shift_V": -0.752, "largest_force_left_eV_per_angstrom": 0.119, "dopants": {"B": {"effective_coordination_number": 2.97, "oxygen_bond_angstrom": 1.377, "share_of_its_oxygens_on_Si": 0.33, "share_of_its_oxygens_on_Hf": 0.58}, "Zr": {"effective_coordination_number": 5.59, "oxygen_bond_angstrom": 2.099, "share_of_its_oxygens_on_Si": 0.24, "share_of_its_oxygens_on_Hf": 0.71}}, "Si_O_Si_bridges": 42, "oxygens_on_one_Si": 12, "O_O_bonds": 0}, "structure_from_the_learned_potentials": {"cell_angstrom": [10.5, 10.5, 29.0], "elements": "O O O O O O O O O O Si O O Si O Si O Si Si Si O O Si O Si Si O O O O O O O O O Si Si Si Si O O O O Si Si Si Si O O O O O O Si O Si Si Si O Si Si O O O Si O O O O O O O Hf O O Hf O O O Hf Hf O Hf O Hf Hf Hf Hf O Hf O O Hf O O O Hf Hf Hf O O O O O O O O O O O O Hf Hf O Hf Hf O O O Hf O O Hf O O O O O Hf O O O O O O Hf O O Hf O O O O Hf Zr O O Zr O O B Zr B O B O O B O O O O Zr O O O", "tags": "0000001010011001100101110011100000010111111100110101001010111010101111111112112222111122112121221122222111122212112212111111212121221221221122221111111111111111111111", "positions_angstrom": [[5.554, 1.892, 6.367], [6.562, 4.452, 5.858], [10.26, 9.547, 7.804], [0.335, 1.472, 8.923], [4.855, 10.169, 7.731], [3.696, 0.195, 5.39], [0.334, 5.271, 12.784], [0.95, 10.071, 5.477], [1.418, 8.639, 16.08], [6.982, 8.707, 7.832], [5.445, 3.518, 6.661], [2.794, 5.571, 15.501], [4.321, 1.211, 11.911], [2.313, 3.588, 6.294], [0.058, 5.784, 8.07], [3.514, 7.167, 9.728], [3.274, 7.144, 13.373], [0.138, 5.9, 6.455], [1.889, 1.726, 8.526], [3.145, 8.471, 12.434], [4.656, 7.613, 8.636], [2.176, 6.897, 8.872], [3.784, 6.692, 14.885], [6.092, 1.667, 10.074], [2.177, 0.62, 5.851], [10.296, 10.442, 9.133], [5.989, 5.212, 12.64], [1.834, 9.392, 12.664], [8.268, 2.097, 11.743], [8.821, 9.131, 5.774], [3.919, 3.954, 6.203], [5.776, 3.847, 8.251], [0.394, 7.495, 6.105], [2.238, 0.575, 7.459], [6.264, 9.827, 5.591], [5.955, 9.187, 11.736], [7.304, 8.705, 6.219], [4.491, 1.914, 10.482], [1.003, 5.874, 9.331], [10.334, 7.802, 12.522], [8.657, 0.658, 9.528], [6.49, 5.76, 10.182], [3.211, 8.316, 10.821], [2.991, 4.458, 10.956], [7.601, 5.665, 6.301], [6.919, 4.729, 9.055], [8.979, 2.619, 13.103], [4.57, 9.256, 12.696], [7.612, 5.646, 7.923], [3.723, 5.898, 10.721], [9.173, 5.46, 5.854], [9.702, 10.158, 12.882], [2.057, 3.175, 7.842], [10.387, 9.056, 6.261], [0.296, 9.654, 10.462], [5.102, 0.3, 6.247], [6.855, 6.15, 11.7], [5.566, 8.991, 8.597], [1.698, 4.541, 9.945], [0.29, 9.308, 12.095], [7.757, 1.914, 10.176], [7.103, 7.134, 5.764], [6.536, 7.713, 11.952], [1.957, 2.213, 5.428], [9.996, 6.354, 11.943], [1.336, 4.87, 5.944], [5.762, 9.432, 10.153], [8.437, 6.01, 11.964], [4.242, 3.505, 10.659], [0.0, 6.446, 10.43], [3.138, 1.512, 9.592], [6.8, 10.285, 12.561], [1.725, 4.901, 17.131], [0.615, 3.214, 16.999], [0.626, 6.497, 17.26], [1.214, 7.416, 22.077], [10.083, 1.047, 18.124], [6.23, 6.393, 18.251], [8.214, 6.05, 23.553], [9.964, 4.751, 23.182], [4.716, 2.167, 22.08], [4.716, 6.047, 23.549], [9.962, 6.417, 19.13], [3.75, 0.415, 15.23], [10.005, 3.081, 18.926], [9.999, 8.163, 16.534], [6.462, 10.0, 23.179], [6.467, 4.754, 23.18], [0.096, 2.926, 12.876], [6.437, 8.44, 19.194], [6.462, 8.527, 21.787], [8.73, 4.718, 19.434], [1.213, 2.165, 22.081], [1.39, 10.008, 19.749], [1.213, 8.856, 23.602], [8.212, 0.798, 23.557], [5.138, 10.227, 16.812], [9.897, 10.259, 19.593], [9.962, 10.001, 23.18], [2.965, 3.276, 21.796], [9.964, 3.277, 21.794], [8.211, 8.856, 23.599], [4.717, 3.607, 23.606], [6.385, 8.606, 17.154], [8.301, 7.958, 15.105], [3.23, 5.228, 18.359], [4.629, 1.919, 19.967], [4.71, 0.798, 23.552], [9.964, 8.527, 21.79], [2.964, 8.528, 21.79], [1.261, 2.179, 19.893], [8.213, 7.415, 22.075], [2.994, 6.842, 19.379], [1.143, 7.214, 20.018], [4.713, 7.415, 22.075], [2.965, 4.751, 23.182], [9.9, 8.589, 18.466], [1.215, 6.046, 23.55], [8.578, 2.981, 17.215], [6.372, 4.284, 14.317], [2.923, 8.184, 17.929], [6.591, 3.583, 18.447], [6.993, 6.81, 16.396], [9.45, 10.099, 15.95], [8.215, 3.608, 23.607], [8.022, 7.149, 19.975], [9.961, 5.998, 21.594], [6.224, 1.202, 17.332], [8.214, 2.164, 22.082], [4.802, 7.435, 20.037], [1.213, 3.605, 23.61], [2.956, 0.749, 21.595], [2.233, 3.942, 12.323], [2.964, 6.0, 21.596], [9.96, 0.749, 21.597], [2.733, 0.873, 19.483], [4.714, 8.855, 23.603], [6.461, 0.749, 21.596], [6.875, 5.225, 19.658], [8.723, 6.643, 17.311], [1.211, 0.796, 23.554], [6.466, 5.999, 21.592], [6.467, 3.278, 21.793], [2.962, 10.002, 23.18], [8.24, 9.898, 14.284], [5.379, 6.211, 15.035], [7.76, 9.964, 19.497], [5.087, 0.771, 13.675], [6.328, 10.285, 15.053], [5.12, 10.007, 18.957], [7.399, 3.663, 17.3], [6.481, 1.282, 19.301], [0.888, 4.028, 12.648], [1.464, 1.095, 15.626], [2.602, 8.299, 16.613], [7.02, 4.58, 16.291], [7.891, 3.476, 9.585], [2.676, 0.762, 16.068], [3.108, 0.68, 17.402], [8.192, 3.885, 13.719], [5.457, 2.613, 14.231], [8.369, 2.048, 19.972], [10.089, 1.582, 16.138], [0.645, 4.736, 19.034], [8.881, 1.562, 14.385], [3.729, 8.097, 15.764]]}, "structure_after_r2SCAN": {"cell_angstrom": [10.5, 10.5, 29.0], "elements": "O O O O O O O O O O Si O O Si O Si O Si Si Si O O Si O Si Si O O O O O O O O O Si Si Si Si O O O O Si Si Si Si O O O O O O Si O Si Si Si O Si Si O O O Si O O O O O O O Hf O O Hf O O O Hf Hf O Hf O Hf Hf Hf Hf O Hf O O Hf O O O Hf Hf Hf O O O O O O O O O O O O Hf Hf O Hf Hf O O O Hf O O Hf O O O O O Hf O O O O O O Hf O O Hf O O O O Hf Zr O O Zr O O B Zr B O B O O B O O O O Zr O O O", "tags": "0000001010011001100101110011100000010111111100110101001010111010101111111112112222111122112121221122222111122212112212111111212121221221221122221111111111111111111111", "positions_angstrom": [[5.554, 1.892, 6.367], [6.562, 4.452, 5.858], [10.26, 9.547, 7.804], [0.335, 1.472, 8.923], [4.855, 10.169, 7.731], [3.696, 0.195, 5.39], [0.378, 5.468, 12.775], [0.95, 10.071, 5.477], [1.496, 9.018, 15.915], [6.982, 8.707, 7.832], [5.445, 3.518, 6.661], [2.897, 5.798, 15.45], [4.303, 1.345, 11.886], [2.313, 3.588, 6.294], [0.058, 5.784, 8.07], [3.491, 7.235, 9.706], [3.329, 7.252, 13.265], [0.138, 5.9, 6.455], [1.889, 1.726, 8.526], [3.179, 8.598, 12.369], [4.656, 7.613, 8.636], [2.178, 6.961, 8.819], [3.862, 6.911, 14.791], [6.096, 1.729, 10.066], [2.177, 0.62, 5.851], [10.296, 10.442, 9.133], [5.995, 5.371, 12.613], [1.851, 9.48, 12.634], [8.25, 2.211, 11.745], [8.821, 9.131, 5.774], [3.919, 3.954, 6.203], [5.776, 3.847, 8.251], [0.394, 7.495, 6.105], [2.238, 0.575, 7.459], [6.264, 9.827, 5.591], [5.989, 9.294, 11.712], [7.304, 8.705, 6.219], [4.491, 1.994, 10.439], [1.01, 5.954, 9.314], [10.244, 7.967, 12.527], [8.659, 0.682, 9.556], [6.474, 5.787, 10.153], [3.207, 8.42, 10.76], [2.99, 4.547, 10.931], [7.601, 5.665, 6.301], [6.919, 4.729, 9.055], [8.98, 2.844, 13.043], [4.596, 9.389, 12.641], [7.612, 5.646, 7.923], [3.709, 5.986, 10.708], [9.173, 5.46, 5.854], [9.791, 10.388, 12.861], [2.057, 3.175, 7.842], [10.387, 9.056, 6.261], [0.306, 9.677, 10.454], [5.102, 0.3, 6.247], [6.875, 6.26, 11.637], [5.566, 8.991, 8.597], [1.686, 4.617, 9.934], [0.303, 9.435, 12.095], [7.763, 1.952, 10.177], [7.103, 7.134, 5.764], [6.584, 7.824, 11.898], [1.957, 2.213, 5.428], [10.01, 6.512, 11.912], [1.336, 4.87, 5.944], [5.77, 9.495, 10.125], [8.466, 6.102, 11.844], [4.218, 3.584, 10.589], [0.08, 6.619, 10.421], [3.147, 1.535, 9.574], [6.826, 10.419, 12.508], [1.814, 5.293, 17.113], [0.686, 3.614, 16.953], [0.761, 6.925, 17.203], [1.31, 7.929, 21.974], [10.17, 1.452, 18.09], [6.344, 6.793, 18.18], [8.31, 6.564, 23.45], [10.06, 5.264, 23.079], [4.812, 2.68, 21.977], [4.812, 6.561, 23.446], [10.058, 6.859, 19.057], [3.789, 0.694, 15.196], [10.086, 3.514, 18.87], [10.094, 8.544, 16.432], [6.558, 10.513, 23.076], [6.563, 5.268, 23.077], [0.083, 3.128, 12.769], [6.565, 8.889, 19.111], [6.559, 9.04, 21.684], [8.811, 5.171, 19.354], [1.309, 2.678, 21.978], [1.525, 10.482, 19.676], [1.309, 9.369, 23.499], [8.308, 1.311, 23.454], [5.231, 10.642, 16.785], [10.023, 10.634, 19.529], [10.058, 10.515, 23.077], [3.061, 3.79, 21.693], [10.06, 3.79, 21.691], [8.307, 9.37, 23.496], [4.814, 4.121, 23.504], [6.458, 8.999, 17.085], [8.363, 8.325, 15.036], [3.304, 5.764, 18.32], [4.733, 2.412, 19.866], [4.807, 1.311, 23.449], [10.06, 9.04, 21.687], [3.06, 9.042, 21.687], [1.367, 2.666, 19.801], [8.31, 7.928, 21.972], [3.079, 7.437, 19.223], [1.237, 7.709, 19.915], [4.809, 7.929, 21.972], [3.061, 5.264, 23.079], [10.007, 9.012, 18.363], [1.311, 6.56, 23.448], [8.668, 3.365, 17.151], [6.402, 4.511, 14.3], [3.081, 8.755, 17.731], [6.688, 4.0, 18.377], [7.068, 7.178, 16.317], [9.516, 10.463, 15.919], [8.311, 4.121, 23.504], [8.13, 7.618, 19.884], [10.057, 6.512, 21.492], [6.335, 1.626, 17.232], [8.31, 2.678, 21.979], [4.892, 7.948, 19.927], [1.309, 4.118, 23.507], [3.052, 1.263, 21.493], [2.249, 4.091, 12.316], [3.06, 6.513, 21.493], [10.056, 1.262, 21.494], [2.838, 1.376, 19.397], [4.81, 9.369, 23.5], [6.557, 1.263, 21.493], [6.963, 5.642, 19.598], [8.817, 7.046, 17.227], [1.307, 1.31, 23.451], [6.562, 6.513, 21.489], [6.563, 3.791, 21.69], [3.058, 10.516, 23.077], [8.295, 10.237, 14.238], [5.461, 6.482, 14.961], [7.872, 10.436, 19.418], [5.112, 0.987, 13.632], [6.384, 10.601, 15.006], [5.254, 10.475, 18.898], [7.497, 4.056, 17.236], [6.588, 1.743, 19.213], [0.904, 4.215, 12.61], [1.538, 1.484, 15.584], [2.7, 8.695, 16.412], [7.126, 4.948, 16.217], [7.912, 3.503, 9.568], [2.753, 1.163, 16.022], [3.223, 1.204, 17.34], [8.204, 4.125, 13.642], [5.522, 2.821, 14.182], [8.442, 2.548, 19.893], [10.164, 1.946, 16.116], [0.72, 5.171, 18.976], [8.917, 1.844, 14.355], [3.779, 8.351, 15.573]]}, "run_times": ["melt and quench of 2 cells with the learned potential PET-MAD, 64 runs (166 atoms): 2,030 to 6,661 s each on 4 vCPUs (AMD EPYC, Intel Xeon).", "r²SCAN relaxation, 127 runs (166 atoms): 93 to 760 s each on 16 vCPUs (AMD EPYC, Intel Xeon).", "HSE06 single point, 4 runs (166 atoms): 392 to 608 s each on 16 vCPUs (AMD EPYC)."]}